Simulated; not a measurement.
{"formula": "Gd2SiO5", "space_group": "P2_1/c", "property": "vacancy", "of": {"defect": "Gd vacancy", "site": ["Gd", "4e", 0.0258, 0.1246, 0.2338], "charge": 0}, "method": {"name": "r²SCAN supercell, relaxed in a fixed cell", "program": "dft", "known_error": "In 25 pure metals the vacancy's energy was 0.3 eV from the measured one on average and up to 1.1 eV off, and five vacancies other than O's in compounds with a gap were 0.2 to 1.1 eV too low; no alloy or metallic compound was checked, and of magnetic compounds only two oxides, whose O vacancies were 0.3 and 0.9 eV too high."}, "notes": ["It is in an antiferromagnetic supercell of 128 atoms that repeats every 11.9 Å.", "In the compound the chemical potential of Gd is at most its element's, and wherever it is lower, the vacancy costs less by as much.", "Only the neutral defect was calculated, though in a crystal with a gap a charged one may cost less.", "An element's sites are numbered in the order in which the structure lists them.", "The remaining notes are on the crystal's structure and ground state.", "The gap in r²SCAN is typically 20 to 30% too narrow, by our tests.", "r²SCAN can choose the wrong magnetic order, or give one to a crystal that really has none."], "caution": "Some of these results are doubtful; see the notes after them.", "structure": {"cell": {"a": 9.138, "b": 7.045, "c": 6.749, "beta": 107.44}, "sites": [["Gd", "4e", 0.0258, 0.1246, 0.2338], ["Gd", "4e", 0.3858, 0.1462, 0.0831], ["Si", "4e", 0.2979, 0.5868, 0.039], ["O", "4e", 0.1152, 0.637, 0.9925], ["O", "4e", 0.1165, 0.1203, 0.948], ["O", "4e", 0.2949, 0.0695, 0.356], ["O", "4e", 0.3666, 0.0427, 0.7452], ["O", "4e", 0.404, 0.7311, 0.5494]], "relaxed_in": "r²SCAN", "starting_structure": "a calculated one from the Materials Project"}, "values": {"formation_energy_with_its_atom_put_in_its_element_eV": 13.85, "the_same_with_no_atom_moved_eV": 15.26, "element_as": "ferromagnetic hcp Gd (space group P6_3/mmc)", "change_of_net_moment_muB": 4.0}, "ground_state": {"method": "r²SCAN", "program": "dft", "energy_above_hull_meV_per_atom": 0, "magnetic_order": "antiferromagnetic", "kind_of_order_is_decided_in_this_method": false}, "notes_on_the_results": {"notes": ["Of the sites that DFT relaxed, the cheapest is Gd1.", "Relaxing moves the nearest atoms: 7 O by 0.09 to 0.40 Å outwards. The distances that shorten by 0.4 Å or more, to under 3.6 Å, are 1 O–O from 3.04 to 2.45 Å and 1 O–Si from 3.90 to 3.43 Å.", "The crystal's gap in r²SCAN is 4.76 eV, and the vacancy leaves 1.0 empty states in it, about 0.4 eV above the valence band, and 2.0 empty states in it, about 1.1 eV above the valence band. Further empty levels lie down to about 0.2 eV under the conduction band.", "Many real oxides, nitrides and halides trap a hole on one or two anions beside a cation's vacancy, and a functional without exact exchange tends to spread it. So such a vacancy's empty levels may lie much deeper in the gap, and nothing here shows that it is a shallow acceptor.", "A learned potential (PET-OMat) gave DFT its first guesses, and found no other low minimum by pushing the atoms around this vacancy. From the undistorted crystal, DFT reached the same energy. Eight further starting structures for DFT had a new bond between two of the vacancy's anions. Those gave no clearly lower form. Also relaxed: Gd1 from a starting structure with bonded anions, 0.36 eV higher (its largest move is O's 1.58 Å, its shortest new contact is O–O at 1.42 Å and its highest filled level lies about 0.3 eV above the valence band); Gd2 from its first guess, 0.92 eV higher (its largest move is Gd's 0.46 Å); Gd2 from a starting structure with bonded anions, 1.16 eV higher (its largest move is O's 1.12 Å and its shortest new contact is O–O at 1.38 Å); Gd1 from a starting structure with bonded anions, 1.38 eV higher; Gd2 from a starting structure with bonded anions, 1.71 eV higher; Gd2 from a starting structure with bonded anions, 2.37 eV higher; Gd2 from a starting structure with bonded anions, 2.48 eV higher.", "The remaining notes are on the crystal's structure and ground state.", "The magnetic order is undecided, since the lowest states are too close to rank with confidence.", "The gap depends on the order: in r²SCAN and on the same k-points, another state, with a net moment of 3.5 μB per formula unit, has a gap that is 0.08 eV narrower."]}, "run_times": {"this_property": ["The learned potential PET-OMat, relaxations of a supercell with a vacancy (127 atoms, 2 defect positions): 4.8 min on 16 vCPUs (AMD EPYC).", "r²SCAN relaxation in a fixed cell, 13 runs (4 k-points, spin-polarised): from 2.0 min (128 atoms, 6 steps) to 8.8 min (127 atoms, 26 steps) on 16 vCPUs (AMD EPYC), summing to 70 min.", "r²SCAN single point, 4 runs (spin-polarised): from 28 s (32 atoms, 48 k-points) to 3.6 min (127 atoms, 12 k-points) on 16 vCPUs (AMD EPYC), summing to 7.1 min.", "r²SCAN single point (32 atoms, 16 k-points, spin-polarised): 38 s on 4 vCPUs (AMD EPYC).", "Together these used 22 vCPU-hours.", "Its runs, timed or not, include those on the perfect crystal, but not any shared ones behind its element's energy."]}}